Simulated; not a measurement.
{"formula": "Y4GaC2S", "space_group": "P-6m2", "property": "plasma frequency and Fermi velocity", "method": {"name": "r²SCAN", "program": "The DFT code and BoltzTraP2 26.3.1", "known_error": "In our tests on 28 metals, its plasma frequencies missed the measured ones by 13% in the median and were mostly too high, most of all in the magnets Fe and FeSn, at 1.7 and 2.6 times the measured."}, "notes": ["BoltzTraP2 interpolated the bands from 4560 irreducible k-points. The sums over the Fermi surface are at 300 K, without spin–orbit coupling. The plasma frequency is Drude's, unscreened. All electrons are taken to have one mean free path λ, which isn't calculated. Correlations that make electrons heavier are left out.", "These are the figures of the magnetic order that is given, and can change much with that order."], "caution": "The crystal's structure or ground state is in some doubt; see the notes after the results.", "structure": {"cell": {"a": 3.656, "c": 14.142}, "sites": [["Y", "2g", 0, 0, 0.3661], ["Y", "2h", "1/3", "2/3", 0.1753], ["Ga", "1a", 0, 0, 0], ["C", "2i", "2/3", "1/3", 0.2702], ["S", "1d", "1/3", "2/3", 0.5]], "relaxed_in": "r²SCAN", "starting_structure": "a calculated one from the Open Quantum Materials Database"}, "values": {"plasma_frequency_eV": 2.49, "rms_fermi_velocity_1e5_m_per_s": 2.68, "resistivity_times_mean_free_path_1e-16_ohm_m2": 38.9, "lowest_plasma_frequency_eV": 0.36, "highest_plasma_frequency_eV": 3.04, "resistivity_times_mean_free_path_along_best_axis_1e-16_ohm_m2": 27.4, "resistivity_times_mean_free_path_along_worst_axis_1e-16_ohm_m2": 239, "spin_polarisation_of_current_percent": 0}, "ground_state": {"method": "r²SCAN", "program": "dft", "energy_above_hull_meV_per_atom": 112, "magnetic_order": "ferromagnetic", "kind_of_order_is_decided_in_this_method": false}, "notes_on_the_results": {"notes": ["The plasma frequency is 3.04 eV in the ab plane and 0.36 along c, with a root mean square of 2.49.", "The resistivity times λ is 27.4 × 10⁻¹⁶ Ω m² in the ab plane and 239 along c, with a harmonic mean of 38.9.", "The mean plasma frequency is 1.76 eV for the majority spin and 1.76 eV for the minority spin, which add in squares. In these sums the two spins have 0.04 and 0.63 states per eV and atom, with root-mean-square velocities of 7.39 and 1.95 × 10⁵ m/s. With one relaxation time, the current's spin polarisation is 0%.", "The remaining notes are on the crystal's structure and ground state.", "The magnetic order is undecided, since a rougher run with opposed spins, which are slight within the atomic spheres, ended near or below parallel spins and wasn't followed up. DFT often gives a metal weak moments that the real one lacks, so this one's may not be real."]}, "run_times": {"this_property": ["r²SCAN single point with band energies, 15 runs (8 atoms, 784 k-points, spin-polarised): from 14 s (bands at 111 k-points) to 63 s (bands at 1,140 k-points) on 16 vCPUs, summing to 7.9 min.", "BoltzTraP2, band interpolation and Boltzmann transport, 5 runs (8 atoms, 6 bands): from 5 s (63 irreducible k-points) to 29 s (1,638 irreducible k-points) on 4 vCPUs (AMD EPYC), summing to 57 s.", "BoltzTraP2, band interpolation and Boltzmann transport (8 atoms, 6 bands, 4,560 irreducible k-points): 1.9 min on 32 vCPUs (Intel Xeon).", "Together these used 3.2 vCPU-hours."]}}